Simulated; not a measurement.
{"material": "amorphous Al₀.₈Hf₀.₂O₁.₆ on monolayer MoSe₂", "family": "amorphous insulators on monolayer channels", "design": {"channel": "MoSe2", "host": "Al", "guest": "Hf", "share": 0.2, "nitrogen": 0}, "what": "one periodic stack of amorphous Al₀.₈Hf₀.₂O₁.₆ and monolayer MoSe₂, with two interfaces", "formula": "Al44Hf11Mo12H8O92Se24", "method": "A stack is periodic, with one perfect trigonal prismatic sheet of 12 formula units between the two faces of a film of the insulator. The film was melted and quenched alone by the learned potential PET-MAD, with every mass set to 25 u, and four hydrogens on each face, which extra anions balance (two H₂O in an oxide). Restraints kept it within 21 Å, the anions apart, and each hydrogen on an anion near its face. That potential, with D3's dispersion, laid the sheet on the film and set the stack's height. Then r²SCAN+rVV10 relaxed its atoms for up to about eight steps at Γ, and r²SCAN at one other k-point lined up the sheet and the film's middle by the potentials at their atoms. The insulator's edges are medians over 6 cells of the glass alone, which PET-MAD quenched and r²SCAN relaxed. They are from PBE0 with 1/ε∞ of exact exchange, in one snapshot of PET-MAD's zero-point and 300 K vibrations. The sheet is cut from the 2H crystal, as r²SCAN+rVV10 relaxes that. Its edges are the free sheet's in HSE06, each moved as spin–orbit coupling moves r²SCAN's. The code is our DFT code, but for the crystal, the spin–orbit shifts and the glass's ε∞, which are VASP's.", "check_against_measurements": {"summary": "This method failed its check, against 20 barriers for holes by photoemission on MoS₂ and WS₂ of one or more layers. A change of insulator was 1.31 eV off (root mean square), where 0.5 was allowed and predicting no change gives 1.28. The values were 1.0 eV off, and the worst, one each of TiO₂ and ZnO, 2.5 eV. Three changes of channel on silica were 0.95 eV off, against 0.57. Six conduction edges by internal photoemission were from 0.4 eV too low to 1.4 eV too high. These figures are from before hydrogen was tethered to the anions in the melt. The channel's gap, which the barrier for electrons subtracts, is unchecked, as are the density, the permittivity and the bonds.", "properties": {}}, "caveats": ["The barriers rest on the dipoles of the film's faces, which the potential and the assumed amount of hydrogen set, and the standard errors leave that out. The potential feels no long-range field, and nothing keeps a film unpolarised. So a stack's barriers are for the film's middle, between faces whose own can differ by 2 eV. An insulator that is grown on a sheet may meet it quite differently, and its screening of the sheet's gap isn't included.", "A stack has a gap if r²SCAN gives it over 0.3 eV at its one k-point. The others are averaged in, and the mean is unsound if they are the majority.", "By our own rule, a cell is partly crystallised if its cations' strongest Bragg peak is over half a perfect crystal's. Glassy ones have 0.15 to 0.4 of it, and some lie between.", "The hybrid's gaps of these glasses can miss those of real films by about 2 eV either way. Silica's is 9.9 eV against a measured 8.9 (Afanas'ev and Stesmans, 2000).", "The quick quench leaves defects in some films, such as molecules of water, or silicon with under four anions."], "this_stack": {"electron_barrier_ev": 1.841, "hole_barrier_ev": 3.439, "r2scan_gap_at_one_k_point_ev": 1.994}, "mean_of_all_stacks": {"electron_barrier_ev": 2.006, "hole_barrier_ev": 3.273, "percent_with_a_gap": 100.0}, "partly_crystallised": false, "strongest_bragg_peak_of_the_cations": 0.198, "closest_pair_across_without_hydrogen": {"atoms": "Se–O", "angstrom": 3.0}, "hydrogens_on_no_anion": 0, "oxygens_with_two_or_more_hydrogens": 0, "quench_ps": 14.4, "structure_from_learned_potential": {"lattice_angstrom": [[11.46, 0.0, 0.0], [-5.73, 9.924, 0.0], [0.0, 0.0, 27.508]], "sites_fractional": [["Mo", 0.1868, 0.6709, 0.0621], ["Se", 0.8528, 0.3377, 0.0017], ["Se", 0.8527, 0.3371, 0.1217], ["Mo", 0.3534, 0.0036, 0.0616], ["Se", 0.0201, 0.6705, 0.0016], ["Se", 0.0197, 0.6712, 0.1219], ["Mo", 0.1858, 0.1724, 0.0607], ["Se", 0.8523, 0.8367, 0.0014], ["Se", 0.8529, 0.8377, 0.1217], ["Mo", 0.3527, 0.5041, 0.0615], ["Se", 0.0182, 0.1708, 0.0008], ["Se", 0.0194, 0.1707, 0.1213], ["Mo", 0.5204, 0.8373, 0.0622], ["Se", 0.1862, 0.5046, 0.0015], ["Se", 0.186, 0.5038, 0.1218], ["Mo", 0.5195, 0.3373, 0.0615], ["Se", 0.1859, 0.0044, 0.0015], ["Se", 0.1863, 0.0062, 0.1203], ["Mo", 0.6861, 0.6705, 0.0618], ["Se", 0.354, 0.3388, 0.001], ["Se", 0.3521, 0.3369, 0.1214], ["Mo", 0.8525, 0.004, 0.0614], ["Se", 0.5197, 0.6708, 0.0017], ["Se", 0.519, 0.6698, 0.1221], ["Mo", 0.6861, 0.1704, 0.0617], ["Se", 0.3546, 0.8363, 0.0026], ["Se", 0.3533, 0.8379, 0.1221], ["Mo", 0.8532, 0.5042, 0.062], ["Se", 0.5195, 0.1702, 0.0014], ["Se", 0.519, 0.1703, 0.1218], ["Mo", 0.0188, 0.837, 0.0615], ["Se", 0.6875, 0.5045, 0.002], ["Se", 0.6857, 0.5036, 0.1219], ["Mo", 0.0195, 0.3373, 0.0615], ["Se", 0.6857, 0.0039, 0.0015], ["Se", 0.6869, 0.0049, 0.122], ["O", 0.6667, 0.3824, 0.3135], ["Al", 0.4067, 0.444, 0.4876], ["O", 0.0433, 0.9525, 0.4802], ["Al", 0.167, 0.0832, 0.8131], ["O", 0.3042, 0.0081, 0.3103], ["Al", 0.8906, 0.2316, 0.7009], ["Al", 0.3651, 0.894, 0.7227], ["Al", 0.461, 0.5689, 0.3805], ["O", 0.1914, 0.8173, 0.6177], ["O", 0.8588, 0.9328, 0.7165], ["Al", 0.7734, 0.0352, 0.4589], ["Al", 0.0953, 0.8334, 0.7571], ["O", 0.6991, 0.3834, 0.4103], ["O", 0.0234, 0.5661, 0.4043], ["O", 0.0039, 0.2075, 0.74], ["O", 0.0501, 0.7785, 0.2947], ["O", 0.234, 0.4302, 0.7069], ["Al", 0.2055, 0.6533, 0.7927], ["Al", 0.6223, 0.7568, 0.464], ["O", 0.3624, 0.2235, 0.38], ["O", 0.8066, 0.7494, 0.6369], ["O", 0.2198, 0.2305, 0.4679], ["Al", 0.2674, 0.8674, 0.8495], ["Al", 0.7074, 0.2311, 0.4042], ["Hf", 0.4232, 0.1447, 0.526], ["Al", 0.3248, 0.779, 0.6223], ["O", 0.0547, 0.3866, 0.498], ["O", 0.636, 0.1632, 0.6395], ["O", 0.9498, 0.4818, 0.279], ["Al", 0.7412, 0.5658, 0.6392], ["O", 0.6301, 0.2789, 0.5524], ["Al", 0.2188, 0.9881, 0.6053], ["O", 0.0642, 0.1568, 0.8211], ["O", 0.4971, 0.017, 0.7599], ["Hf", 0.7334, 0.8707, 0.3468], ["O", 0.8434, 0.2844, 0.3599], ["Al", 0.9448, 0.0428, 0.7708], ["O", 0.0225, 0.6866, 0.7238], ["O", 0.7623, 0.7207, 0.3076], ["Hf", 0.6586, 0.3931, 0.84], ["Al", 0.9288, 0.1804, 0.3633], ["O", 0.0945, 0.2408, 0.3786], ["O", 0.5914, 0.4601, 0.8902], ["O", 0.1121, 0.4062, 0.6027], ["O", 0.8202, 0.2941, 0.7536], ["Al", 0.1498, 0.4687, 0.6604], ["O", 0.7985, 0.8686, 0.4674], ["O", 0.2881, 0.0349, 0.831], ["O", 0.2776, 0.4286, 0.5264], ["O", 0.3777, 0.7555, 0.5641], ["O", 0.7191, 0.0673, 0.7109], ["O", 0.2418, 0.8609, 0.9103], ["O", 0.3041, 0.7266, 0.7403], ["Al", 0.9835, 0.245, 0.5899], ["Hf", 0.4241, 0.6333, 0.7142], ["O", 0.3449, 0.5384, 0.7889], ["Al", 0.6023, 0.4134, 0.5609], ["O", 0.8618, 0.9171, 0.5674], ["O", 0.1479, 0.7651, 0.4855], ["O", 0.5583, 0.7604, 0.7714], ["Hf", 0.3436, 0.0269, 0.3782], ["O", 0.8501, 0.4791, 0.8289], ["O", 0.3621, 0.0615, 0.4615], ["O", 0.3613, 0.6123, 0.348], ["Al", 0.6059, 0.9882, 0.6567], ["O", 0.5804, 0.8584, 0.3151], ["O", 0.914, 0.8631, 0.3765], ["O", 0.8813, 0.0627, 0.3124], ["O", 0.3824, 0.13, 0.6088], ["O", 0.1391, 0.7627, 0.8081], ["O", 0.9165, 0.1516, 0.6452], ["Al", 0.5451, 0.3198, 0.3678], ["O", 0.8726, 0.4722, 0.4859], ["O", 0.888, 0.6798, 0.4553], ["O", 0.4247, 0.9163, 0.6622], ["O", 0.7747, 0.997, 0.7916], ["O", 0.7475, 0.5046, 0.7019], ["Al", 0.6678, 0.153, 0.5758], ["O", 0.1659, 0.8868, 0.4104], ["O", 0.6056, 0.7299, 0.3997], ["O", 0.8499, 0.2348, 0.8409], ["O", 0.283, 0.2243, 0.7764], ["O", 0.5248, 0.6615, 0.8743], ["O", 0.7076, 0.5814, 0.5697], ["Al", 0.2136, 0.8698, 0.2739], ["O", 0.555, 0.3842, 0.7829], ["Al", 0.8394, 0.4211, 0.3261], ["O", 0.3588, 0.8472, 0.3766], ["O", 0.0614, 0.168, 0.557], ["O", 0.0664, 0.5913, 0.5537], ["O", 0.2911, 0.6328, 0.6537], ["O", 0.0889, 0.9903, 0.6381], ["Al", 0.8591, 0.533, 0.4228], ["Al", 0.4543, 0.6883, 0.8233], ["Al", 0.2459, 0.2721, 0.406], ["O", 0.2608, 0.9622, 0.7352], ["Al", 0.821, 0.7498, 0.5711], ["Al", 0.9655, 0.0177, 0.5188], ["O", 0.0379, 0.9454, 0.7802], ["O", 0.2299, 0.9991, 0.5414], ["O", 0.2102, 0.8802, 0.211], ["Al", 0.9188, 0.5374, 0.6948], ["Al", 0.9222, 0.8417, 0.4387], ["Hf", 0.6931, 0.1179, 0.7848], ["O", 0.5172, 0.0393, 0.5393], ["Al", 0.121, 0.2748, 0.5023], ["O", 0.9834, 0.4191, 0.6861], ["O", 0.2862, 0.6437, 0.4645], ["O", 0.7863, 0.0354, 0.3943], ["O", 0.3026, 0.7727, 0.281], ["O", 0.584, 0.1951, 0.8237], ["O", 0.5491, 0.1567, 0.3767], ["O", 0.5188, 0.5342, 0.7035], ["Al", 0.0366, 0.6839, 0.5963], ["O", 0.9372, 0.1259, 0.4818], ["Hf", 0.9108, 0.9586, 0.6442], ["Al", 0.5778, 0.4278, 0.7205], ["O", 0.5392, 0.611, 0.4951], ["O", 0.8418, 0.2383, 0.5581], ["O", 0.6432, 0.9737, 0.5944], ["Al", 0.5238, 0.2271, 0.6447], ["O", 0.0942, 0.4727, 0.7957], ["Al", 0.9206, 0.3887, 0.8057], ["O", 0.5813, 0.8226, 0.6835], ["Al", 0.6921, 0.549, 0.3234], ["O", 0.8475, 0.5855, 0.3554], ["Al", 0.9808, 0.6447, 0.505], ["O", 0.4689, 0.3468, 0.519], ["Al", 0.189, 0.9375, 0.4774], ["Al", 0.8799, 0.3252, 0.4998], ["Al", 0.4098, 0.7738, 0.33], ["O", 0.5903, 0.399, 0.6272], ["O", 0.3414, 0.7541, 0.8366], ["O", 0.6103, 0.9001, 0.4871], ["O", 0.3701, 0.4442, 0.4239], ["Hf", 0.4239, 0.1542, 0.7726], ["Hf", 0.1898, 0.3452, 0.7722], ["Hf", 0.2195, 0.5651, 0.5276], ["Hf", 0.1993, 0.7152, 0.4202], ["Al", 0.9291, 0.7591, 0.3333], ["O", 0.905, 0.5756, 0.6332], ["Al", 0.6917, 0.8896, 0.7354], ["O", 0.7578, 0.1921, 0.4596], ["O", 0.4925, 0.2463, 0.7065], ["O", 0.5447, 0.4839, 0.356], ["O", 0.9641, 0.7435, 0.5535], ["Al", 0.5314, 0.8949, 0.543], ["H", 0.1207, 0.8528, 0.2], ["H", 0.2797, 0.7058, 0.2561], ["H", 0.9409, 0.0791, 0.2856], ["H", 0.9953, 0.5791, 0.2763], ["H", 0.9056, 0.1956, 0.8489], ["H", 0.5104, 0.6873, 0.906], ["H", 0.2401, 0.9335, 0.9266], ["H", 0.5636, 0.5286, 0.8891]]}, "structure_after_r2scan": {"lattice_angstrom": [[11.46, 0.0, 0.0], [-5.73, 9.924, 0.0], [0.0, 0.0, 27.508]], "sites_fractional": [["Mo", 0.2619, 0.7201, 0.0592], ["Se", 0.9281, 0.3861, 0.9983], ["Se", 0.928, 0.3859, 0.1195], ["Mo", 0.4292, 0.0529, 0.059], ["Se", 0.094, 0.7181, 0.9989], ["Se", 0.0936, 0.7174, 0.1191], ["Mo", 0.2618, 0.2211, 0.0589], ["Se", 0.9285, 0.8861, 0.9989], ["Se", 0.9289, 0.8862, 0.1198], ["Mo", 0.428, 0.5529, 0.0592], ["Se", 0.0943, 0.2198, 0.9985], ["Se", 0.0953, 0.2203, 0.1195], ["Mo", 0.5954, 0.8867, 0.0599], ["Se", 0.2619, 0.5537, 0.9986], ["Se", 0.2613, 0.553, 0.1195], ["Mo", 0.5946, 0.3866, 0.0588], ["Se", 0.2617, 0.0539, 0.9993], ["Se", 0.2627, 0.0546, 0.119], ["Mo", 0.7621, 0.7195, 0.0593], ["Se", 0.428, 0.3872, 0.9985], ["Se", 0.4283, 0.3864, 0.1196], ["Mo", 0.9286, 0.053, 0.0592], ["Se", 0.5952, 0.7203, 0.9993], ["Se", 0.595, 0.7191, 0.1199], ["Mo", 0.7619, 0.2197, 0.0589], ["Se", 0.4304, 0.886, 0.9992], ["Se", 0.4279, 0.8867, 0.1201], ["Mo", 0.9273, 0.5518, 0.059], ["Se", 0.5953, 0.22, 0.9983], ["Se", 0.5953, 0.2201, 0.1193], ["Mo", 0.0949, 0.8856, 0.0592], ["Se", 0.7616, 0.5533, 0.9986], ["Se", 0.7612, 0.5523, 0.1196], ["Mo", 0.0947, 0.3865, 0.0589], ["Se", 0.7615, 0.0523, 0.9989], ["Se", 0.7625, 0.054, 0.1198], ["O", 0.6476, 0.3709, 0.3141], ["Al", 0.3894, 0.4333, 0.4882], ["O", 0.0217, 0.9378, 0.4815], ["Al", 0.1508, 0.0725, 0.8131], ["O", 0.2864, 0.9987, 0.3113], ["Al", 0.8721, 0.2192, 0.7015], ["Al", 0.347, 0.8809, 0.7236], ["Al", 0.4411, 0.5564, 0.3807], ["O", 0.1727, 0.805, 0.6183], ["O", 0.8415, 0.9215, 0.7169], ["Al", 0.7551, 0.0224, 0.4591], ["Al", 0.0781, 0.8213, 0.7587], ["O", 0.6807, 0.3712, 0.4107], ["O", 0.0034, 0.5538, 0.4053], ["O", 0.9859, 0.1953, 0.7403], ["O", 0.0323, 0.7698, 0.2954], ["O", 0.2159, 0.418, 0.7071], ["Al", 0.1866, 0.6418, 0.793], ["Al", 0.6014, 0.7456, 0.4641], ["O", 0.344, 0.212, 0.3809], ["O", 0.7876, 0.737, 0.6381], ["O", 0.1996, 0.2156, 0.4681], ["Al", 0.26, 0.8589, 0.8496], ["Al", 0.6887, 0.2184, 0.4048], ["Hf", 0.4039, 0.133, 0.5266], ["Al", 0.3068, 0.7676, 0.623], ["O", 0.0349, 0.3733, 0.499], ["O", 0.6176, 0.1502, 0.6402], ["O", 0.9317, 0.4705, 0.2803], ["Al", 0.7217, 0.5532, 0.6407], ["O", 0.6112, 0.2664, 0.5527], ["Al", 0.2002, 0.976, 0.606], ["O", 0.0492, 0.1468, 0.821], ["O", 0.478, 0.0025, 0.7614], ["Hf", 0.7128, 0.8587, 0.3465], ["O", 0.8241, 0.2725, 0.3603], ["Al", 0.9281, 0.0315, 0.7714], ["O", 0.0056, 0.6718, 0.7265], ["O", 0.7423, 0.7085, 0.3079], ["Hf", 0.6428, 0.3797, 0.8418], ["Al", 0.9095, 0.1685, 0.3633], ["O", 0.0748, 0.2288, 0.3793], ["O", 0.5822, 0.4529, 0.892], ["O", 0.0933, 0.3948, 0.6031], ["O", 0.8017, 0.2797, 0.7539], ["Al", 0.1317, 0.4568, 0.6609], ["O", 0.7775, 0.8572, 0.4672], ["O", 0.2714, 0.0241, 0.8311], ["O", 0.2587, 0.4153, 0.5265], ["O", 0.3594, 0.7434, 0.565], ["O", 0.6995, 0.0533, 0.7117], ["O", 0.271, 0.8732, 0.9109], ["O", 0.2858, 0.713, 0.7406], ["Al", 0.9644, 0.2332, 0.5904], ["Hf", 0.4068, 0.6202, 0.7143], ["O", 0.3299, 0.5234, 0.7891], ["Al", 0.5837, 0.4006, 0.562], ["O", 0.8419, 0.9042, 0.5681], ["O", 0.127, 0.7536, 0.4859], ["O", 0.5402, 0.7477, 0.7713], ["Hf", 0.325, 0.0142, 0.3789], ["O", 0.832, 0.4664, 0.8278], ["O", 0.3432, 0.0486, 0.4625], ["O", 0.3427, 0.5985, 0.3468], ["Al", 0.5883, 0.9754, 0.6572], ["O", 0.5597, 0.8458, 0.3151], ["O", 0.893, 0.851, 0.3773], ["O", 0.8613, 0.0506, 0.3126], ["O", 0.3636, 0.1173, 0.6102], ["O", 0.1249, 0.7543, 0.8103], ["O", 0.897, 0.1392, 0.6457], ["Al", 0.5257, 0.3073, 0.3684], ["O", 0.8532, 0.4604, 0.4869], ["O", 0.8668, 0.6674, 0.456], ["O", 0.4071, 0.9035, 0.6632], ["O", 0.7575, 0.9839, 0.7923], ["O", 0.7297, 0.4925, 0.7034], ["Al", 0.6484, 0.1405, 0.5763], ["O", 0.1468, 0.8762, 0.411], ["O", 0.5845, 0.7183, 0.3998], ["O", 0.834, 0.2234, 0.8408], ["O", 0.2669, 0.212, 0.7759], ["O", 0.5095, 0.6474, 0.8739], ["O", 0.687, 0.5687, 0.5713], ["Al", 0.1955, 0.8619, 0.2741], ["O", 0.539, 0.3717, 0.7849], ["Al", 0.82, 0.4096, 0.327], ["O", 0.3384, 0.8331, 0.3768], ["O", 0.0426, 0.1566, 0.5577], ["O", 0.048, 0.5799, 0.5542], ["O", 0.2729, 0.6208, 0.654], ["O", 0.0691, 0.9772, 0.6385], ["Al", 0.8392, 0.521, 0.4237], ["Al", 0.4372, 0.6737, 0.8234], ["Al", 0.2264, 0.26, 0.4067], ["O", 0.2423, 0.9482, 0.7359], ["Al", 0.8007, 0.7368, 0.5721], ["Al", 0.9468, 0.0058, 0.5199], ["O", 0.0208, 0.9339, 0.7807], ["O", 0.2105, 0.9874, 0.5421], ["O", 0.1974, 0.884, 0.2119], ["Al", 0.9005, 0.5251, 0.6962], ["Al", 0.9013, 0.8295, 0.4394], ["Hf", 0.6757, 0.1039, 0.7858], ["O", 0.4969, 0.0266, 0.5403], ["Al", 0.1022, 0.262, 0.5024], ["O", 0.9655, 0.4071, 0.6869], ["O", 0.2636, 0.6306, 0.4655], ["O", 0.767, 0.0238, 0.3944], ["O", 0.2832, 0.7633, 0.2805], ["O", 0.5679, 0.1818, 0.8249], ["O", 0.5305, 0.1441, 0.3775], ["O", 0.5017, 0.5206, 0.7045], ["Al", 0.0176, 0.6712, 0.5971], ["O", 0.9182, 0.113, 0.4826], ["Hf", 0.8915, 0.9462, 0.6448], ["Al", 0.5604, 0.4146, 0.7224], ["O", 0.5199, 0.6007, 0.4959], ["O", 0.8226, 0.2268, 0.5589], ["O", 0.6248, 0.9616, 0.5946], ["Al", 0.5053, 0.2139, 0.646], ["O", 0.0777, 0.4611, 0.7962], ["Al", 0.9037, 0.3766, 0.8056], ["O", 0.5646, 0.8097, 0.6834], ["Al", 0.6728, 0.5371, 0.324], ["O", 0.8282, 0.5744, 0.3561], ["Al", 0.9611, 0.6331, 0.5057], ["O", 0.4507, 0.3359, 0.5198], ["Al", 0.1695, 0.9264, 0.4779], ["Al", 0.8603, 0.3133, 0.5006], ["Al", 0.3885, 0.7601, 0.3296], ["O", 0.5733, 0.3854, 0.6282], ["O", 0.3255, 0.74, 0.8359], ["O", 0.59, 0.8891, 0.487], ["O", 0.3506, 0.4326, 0.4246], ["Hf", 0.4081, 0.1424, 0.7741], ["Hf", 0.1731, 0.3328, 0.7723], ["Hf", 0.2004, 0.5514, 0.5288], ["Hf", 0.1786, 0.7033, 0.4209], ["Al", 0.9101, 0.7484, 0.3338], ["O", 0.8871, 0.5646, 0.6348], ["Al", 0.6738, 0.8766, 0.7357], ["O", 0.7398, 0.1804, 0.4603], ["O", 0.4775, 0.234, 0.7079], ["O", 0.5262, 0.4722, 0.3571], ["O", 0.9435, 0.7298, 0.5547], ["Al", 0.5122, 0.883, 0.5434], ["H", 0.1138, 0.8709, 0.1992], ["H", 0.2671, 0.7035, 0.2536], ["H", 0.9148, 0.067, 0.2839], ["H", 0.9807, 0.5676, 0.2775], ["H", 0.8892, 0.1855, 0.8507], ["H", 0.5166, 0.6916, 0.9044], ["H", 0.2662, 0.9471, 0.9254], ["H", 0.5516, 0.5189, 0.8908]]}, "definitions": "The barrier for holes is the channel's valence edge less the insulator's, and that for electrons is the insulator's conduction edge less the channel's. By our own rule, the glass's valence edge passes over one filled level for every 20 anions, which in oxides usually puts it 0.2 to 0.7 eV under the highest, and with nitrogen can put it further. Its conduction edge passes over up to as many empty levels that are spread over fewer than ten atoms.", "run_times": ["r²SCAN and HSE06 on the channel in our DFT code, 2 runs (3 to 12 atoms): 10 to 58 s each on 16 vCPUs (AMD EPYC).", "melt, quench and vibrations of the glass with PET-MAD, 6 runs (117 atoms): 940 to 1,363 s each on 4 vCPUs (Intel Xeon).", "r²SCAN relaxation of the glass in our DFT code, 6 runs (117 atoms): 84 to 136 s each on 16 vCPUs (AMD EPYC).", "levels of the glass in our DFT code, once with HSE06 and twice with dielectric-dependent PBE0, 6 runs (117 atoms): 218 to 411 s each on 16 vCPUs (AMD EPYC).", "melt and quench of the film with PET-MAD, 16 runs (155 atoms): 2,540 to 5,944 s each on 4 vCPUs (AMD EPYC).", "relaxation of the sheet on the film with PET-MAD and D3, 16 runs (191 atoms): 430 to 1,486 s each on 4 vCPUs (AMD EPYC, Intel Xeon).", "r²SCAN+rVV10 relaxation of the stack in our DFT code, 16 runs (191 atoms): 97 to 291 s each on 16 vCPUs (AMD EPYC)."]}